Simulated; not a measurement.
{"formula": "Rh3CuGa4", "space_group": "I4/mmm", "property": "relaxed structure and formation energy", "method": {"name": "r²SCAN", "program": "dft", "known_error": "On alloys and other crystals with few anions or none in our tests, it missed measured formation enthalpies by 0.05 eV per atom and volumes by 1.5% on average. Its competing phases and elements may have used any of our builds. Put on one zero, their energies agreed within 0.13 meV per atom in nine of ten, but about one magnetic run in fifty ended in another state."}, "notes": ["A learned potential took the relaxation's first steps, and DFT finished it. No distortion of lower symmetry was looked for, except any that an order of spins or orbitals brings, so the crystal may be unstable against one.", "The hull is built from a list of measured and predicted phases of these elements, in the same method. Most of those were relaxed by a learned potential and then loosely by DFT, which in a few left the potential's cell as it was.", "In our tests the cohesive energies of 22 transition metals missed by 0.4 eV per atom on average, and a compound carries its elements' errors in proportion.", "The states at the Fermi level are averaged over about 0.1 eV.", "A label such as Rh1 counts that element's sites, in the structure's order.", "The formation energy is relative to fcc Rh, fcc Cu and α-Ga.", "Our list of phases has no other structure of this formula, so none was compared."], "structure": {"cell": {"a": 4.039, "c": 13.338}, "sites": [["Rh", "2a", 0, 0, 0], ["Rh", "4e", 0, 0, 0.2392], ["Cu", "2b", 0, 0, 0.5], ["Ga", "8g", 0, 0.5, 0.1264]], "relaxed_in": "r²SCAN", "before_relaxation": {"source": "a calculated one from the Alexandria database", "space_group": "I4/mmm", "cell": {"a": 4.1, "c": 13.449}, "sites": [["Rh", "2a", 0, 0, 0], ["Rh", "4e", 0, 0, 0.2386], ["Cu", "2b", 0, 0, 0.5], ["Ga", "8g", 0, 0.5, 0.1263]]}}, "values": {"formation_energy_eV_per_atom": -0.529, "energy_above_hull_meV_per_atom": 63, "cohesive_energy_eV_per_atom": 4.48, "band_gap_eV": 0.0, "states_at_fermi_level_per_eV_per_atom": 0.29, "unenhanced_sommerfeld_coefficient_mJ_per_K2_per_mol_of_atoms": 0.68, "density_g_per_cm3": 9.94, "volume_Å3_per_atom": 13.6, "magnetic_order": "none", "dimensions_of_bonding": 3, "is_polar": false, "nearest_neighbours_Å": {"Rh–Ga": 2.52, "Cu–Ga": 2.63}, "neighbours": {"Rh1": "8 Ga at 2.63 Å and 4 Cu at 2.86 Å", "Rh2": "8 Ga (4 at 2.52 and 4 at 2.70 Å) and 4 Rh at 2.87 Å", "Cu": "8 Ga at 2.63 Å and 4 Rh at 2.86 Å [cuboctahedron]", "Ga": "6 Rh (2 at 2.52, 2 at 2.63 and 2 at 2.70 Å), 2 Cu at 2.63 Å and 4 Ga at 2.86 Å [cuboctahedron]"}, "lowest_mixture_of_other_formulas": [{"formula": "RhGa", "space_group": "Pm-3m", "share_of_atoms": 0.5, "formation_energy_eV_per_atom": -0.727, "structure_is_from": "the Materials Project"}, {"formula": "Rh3Ga5", "space_group": "P-1", "share_of_atoms": 0.333, "formation_energy_eV_per_atom": -0.633, "structure_is_from": "the Materials Project"}, {"formula": "Cu3Ga", "space_group": "P6_3/mmc", "share_of_atoms": 0.167, "formation_energy_eV_per_atom": -0.105, "structure_is_from": "the Materials Project"}], "energy_above_that_mixture_meV_per_atom": 63}, "notes_on_the_results": {"notes": ["No lower state came from starting with parallel spins.", "Its electrons could fill whole bands, but these overlap the next by at least 1.48 eV."]}, "run_times": {"relaxation_and_ground_state": ["The learned potential PET-MAD, first guess at the structure, which DFT may not use (8 atoms): 13 s on 4 vCPUs (AMD EPYC).", "r²SCAN single point, 5 runs (8 atoms): from 6 s (288 k-points, spin-polarised, light settings) to 11 s (288 k-points, light settings) on 4 vCPUs, summing to 46 s.", "r²SCAN relaxation (8 atoms, 400 k-points, 10 steps): 20 s on 4 vCPUs (AMD EPYC).", "r²SCAN single point with band energies (8 atoms, 400 k-points, bands at 184 k-points): 25 s on 4 vCPUs (Intel Xeon).", "Together these used 6.9 vCPU-minutes."]}}